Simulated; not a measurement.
{"formula": "TaO2", "space_group": "P4_2/mnm", "property": "core-level shift in X-ray photoemission", "of": {"line": "Ta 4f", "reference": "tantalum, in space group 229"}, "method": {"name": "r²SCAN without spin–orbit coupling, with a core electron lifted to the Fermi level on one atom in a supercell of 48 atoms, and the valence electrons relaxed (ΔSCF). Our own script subtracts the reference crystal's result", "program": "VASP 6.6.1", "known_error": "In our tests on 43 lines of metals it missed the measured shifts by 0.3 eV on average, and Pd's and Pt's in intermetallics were about 0.6 too high."}, "notes": ["A positive shift is a higher binding energy than the reference's. The initial-state part is from the level's depth in the ground state, and the screening part is positive where the hole is screened less well than in the reference. Satellites, vibrations and surfaces are left out.", "The level's depth is from the crystal's own cell, and the screening part from two runs of the supercell with the same settings, with the hole and without. There the hole's atom is a species of its own, and the others may have softer PAW files.", "The reference was calculated at its measured structure.", "The remaining notes are on the crystal's structure and ground state.", "A real form can lie above another if it is made at high pressure or temperature. DFT can also misrank two forms, as r²SCAN puts rutile above anatase, and hcp Co above bcc."], "values": {"binding_energy_from_the_fermi_level_eV": 24.26, "binding_energy_shift_eV": 2.66, "initial_state_part_eV": 2.83, "screening_part_eV": -0.18, "counted_from": "the Fermi level", "reference_counted_from": "the Fermi level"}, "structure": {"cell": {"a": 4.964, "c": 2.852}, "sites": [["Ta", "2a", 0, 0, 0], ["O", "4f", 0.285, 0.285, 0]], "relaxed_in": "r²SCAN", "starting_structure": "a calculated one from the Materials Project"}, "ground_state": {"method": "r²SCAN", "program": "our DFT code", "energy_above_hull_meV_per_atom": 84, "magnetic_order": "none"}, "notes_on_the_results": {"notes": ["The remaining notes are on the crystal's structure and ground state.", "Another structure of this formula, in space group I4_1/a, lies 45 meV per atom below the crystal."]}, "run_times": {"this_property": ["VASP, r²SCAN ground state with its core levels, 2 runs: 19 s (1 atom, 23×23×23 k-mesh) and 37 s (6 atoms, 1,176 k-points) on 16 vCPUs (AMD EPYC).", "VASP, r²SCAN ΔSCF core-level binding energy from a ground state and a core-hole run, 2 runs: 5.0 min (27 atoms, 4×4×4 k-mesh) and 20 min (48 atoms, 75 k-points) on 16 vCPUs.", "Together these used 6.9 vCPU-hours.", "Its runs, timed or not, include those on its reference."]}}